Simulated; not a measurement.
{"formula": "Al2O3", "space_group": "Pbcn", "property": "self-trapping of a carrier as a small polaron", "of": {"carrier": "electron"}, "method": {"name": "r²SCAN supercell at one k-point, searched from several distortions in PBEsol, with the carrier's self-interaction avoided by taking its energy from an orbital of the distorted, neutral cell and its forces from a run with a twentieth of it, and corrected for the cell's size", "program": "VASP 6.6.1, with our DFT code for the permittivities, and pydefect 0.10.1 for the correction", "known_error": "In 34 cases in oxides and halides, of which only three were free holes, it agreed with measurement on whether a carrier traps itself."}, "notes": ["A starting distortion around a single atom was calculated for Al, and for no other element.", "The remaining notes are on the crystal's structure and ground state.", "The gap in r²SCAN is typically 20 to 30% too narrow, by our tests."], "structure": {"cell": {"a": 7.018, "b": 4.798, "c": 4.939}, "sites": [["Al", "8d", 0.1093, 0.2479, 0.031], ["O", "4c", 0, 0.9501, 0.25], ["O", "8d", 0.1541, 0.393, 0.3981]], "relaxed_in": "r²SCAN", "starting_structure": "a calculated one from the Materials Project"}, "values": {"trapping_energy_eV": 0.0}, "ground_state": {"method": "r²SCAN", "program": "our DFT code", "energy_above_hull_meV_per_atom": 101, "magnetic_order": "none"}, "notes_on_the_results": {"notes": ["The supercell has 80 atoms, and its images lie 9.6 Å apart. In that cell, at one mean-value k-point, away from Γ, VASP relaxed two starting distortions with PBEsol, in which none bound the electron, and then the likeliest that hadn't stayed localised with r²SCAN. In r²SCAN, at that k-point, the undistorted cell's lowest empty orbital is 59% on O and 41% on Al, counting only what lies within spheres about the atoms, which would miss much of it if it is s-like.", "No self-trapped electron was found. Held on and around one Al (one with 6 O neighbours), it costs 1.30 eV more than a free electron at the conduction-band bottom, and is on the verge of spreading out. So the trapping energy is given as 0. A large polaron, wider than the cell, isn't ruled out.", "The remaining notes are on the crystal's structure and ground state.", "The crystal lies 101 meV per atom above another structure of this formula, a measured one (COD 2300448) in space group R-3c."]}, "run_times": {"this_property": ["Our DFT code, r²SCAN single point (20 atoms, 72 k-points): 9 s on 4 vCPUs (Intel Xeon Platinum 8375C).", "Our DFT code, r²SCAN DFPT Γ-point phonons, permittivity and Born charges with their ground state (20 atoms, 72 k-points, further k-points of its own for the field's response): 20 s on 16 vCPUs (AMD EPYC).", "pydefect, finite-size charge corrections, 2 runs: 3 to 4 s each on 4 vCPUs (AMD EPYC)."]}}